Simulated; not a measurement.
{"formula": "CdIn2GeAs4", "space_group": "I-42m", "property": "point defect", "of": {"defect": "V on In's site"}, "method": {"name": "HSE06 supercell at one k-point, with the atoms held where r²SCAN+rVV10 left them after a search in PBEsol, and corrected for its size", "program": "VASP 6.6.1, with our DFT code for the band gap and the permittivities, and pydefect 0.10.1 for the correction", "known_error": "Twelve levels of V to Ni in five semiconductors, none an oxide or halide, lay 0.2 eV too near the valence band on average and up to 0.75."}, "notes": ["Where V has a partly filled d or f shell, its levels are less sure, since its structures and spins are r²SCAN's, and a hybrid too can misplace such a shell.", "Only the nearest neighbours are listed, so longer bonds may be left out."], "caution": "Some of these results are doubtful; see the notes after them.", "values": {"host_band_gap_eV": 0.47, "stable_charges": [0], "transition_levels": []}, "structure": {"cell": {"a": 6.024, "c": 11.69}, "sites": [["Cd", "2a", 0, 0, 0], ["In", "4d", 0, 0.5, 0.25], ["Ge", "2b", 0, 0, 0.5], ["As", "8i", 0.235, 0.235, 0.3811]], "relaxed_in": "r²SCAN+rVV10", "starting_structure": "a calculated one from the Alexandria database"}, "ground_state": {"method": "r²SCAN+rVV10", "program": "our DFT code", "energy_above_hull_meV_per_atom": 6, "magnetic_order": "none"}, "notes_on_the_results": {"notes": ["Charges from +2 to −4 were calculated, in a supercell of 48 atoms whose images lie 11.2 Å apart. There, at one mean-value k-point, away from Γ, VASP relaxed 31 defect structures with PBEsol, and then, with r²SCAN+rVV10, the best at each charge that the defect held. A relaxation stops, often at its first step in the second functional, once it is predicted to gain under 4 meV more in the first or 8 meV in the second, and that gain is counted. One that runs out of steps may have up to 50 meV left. The size correction (after Kumagai and Oba) uses a static permittivity of 15.4 to 15.5 by axis, from our DFT code's perturbation theory with r²SCAN. That functional gives this crystal a direct gap of only 0.16 eV, so the permittivity is a rough one, from a coarse k-mesh that avoids the points of high symmetry.", "VASP then ran HSE06 on two of the defect's structures and on the perfect cell, with the atoms held. Those are the states that were stable in r²SCAN or might become so, and the hybrid hasn't tested any other charge. The valence-band top is the perfect cell's highest level, moved by r²SCAN's step from its k-point to the true top, and the gap of 0.5 eV is HSE06's by our DFT code.", "The defect is neutral at every Fermi level, with no level found in the gap. No positive state was found to be stable in the gap (though the crossing (+1/0) lies only 0.39 eV inside the valence band). No negative state was found to be stable in the gap.", "Counting from the valence-band top, the study from r²SCAN+rVV10's energies, in the same gap, has no level in the gap.", "At a charge of 0, with two unpaired electrons and 88% of the atoms' spin on one V, it has 4 As at 2.47 Å, where In had 4 As at 2.63 Å.", "The remaining notes are on the crystal's structure and ground state.", "In r²SCAN+rVV10, a gap as narrow as this crystal's is often half the real one, or less."]}, "run_times": {"this_property": ["Our DFT code, r²SCAN single point, 2 runs (8 atoms): 11 s (75 k-points) and 14 s (200 k-points) on 4 vCPUs (AMD EPYC).", "Our DFT code, r²SCAN single point with band energies, 5 runs (8 atoms, 5×5×5 k-mesh): from 8 s (bands at 4 k-points) to 22 s (bands at 70 k-points) on 4 vCPUs (AMD EPYC), summing to 64 s.", "Our DFT code, HSE06 single point (8 atoms, 75 k-points): 41 s on 16 vCPUs (AMD EPYC).", "Our DFT code, HSE06 single point with band energies (8 atoms, 75 k-points, bands at 3 k-points): 69 s on 16 vCPUs (AMD EPYC).", "Our DFT code, r²SCAN DFPT permittivity and Born charges with their ground state (8 atoms, 75 k-points): 11 min on 4 vCPUs (AMD EPYC).", "Our DFT code, r²SCAN DFPT Γ-point phonons with their ground state (8 atoms, 75 k-points): 10 min on 16 vCPUs (AMD EPYC).", "pydefect, finite-size charge corrections, 38 runs: 2 to 4 s each on 4 vCPUs, summing to 89 s.", "Its runs, timed or not, include those on the perfect crystal, and the semilocal search for the defect's structures."]}}